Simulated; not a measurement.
{"material": "amorphous Si₀.₈Ti₀.₂O₂ on monolayer MoTe₂", "family": "amorphous insulators on monolayer channels", "design": {"channel": "MoTe2", "host": "Si", "guest": "Ti", "share": 0.2, "nitrogen": 0}, "what": "one periodic stack of amorphous Si₀.₈Ti₀.₂O₂ and monolayer MoTe₂, with two interfaces", "formula": "Mo12Ti10H8O104Si40Te24", "method": "A stack is periodic, with one perfect trigonal prismatic sheet of 12 formula units between the two faces of a film of the insulator. The film was melted and quenched alone by the learned potential PET-MAD, with every mass set to 25 u, and four hydrogens on each face, which extra anions balance (two H₂O in an oxide). Restraints kept it within 21 Å, the anions apart, and each hydrogen on an anion near its face. That potential, with D3's dispersion, laid the sheet on the film and set the stack's height. Then r²SCAN+rVV10 relaxed its atoms for up to about eight steps at Γ, and r²SCAN at one other k-point lined up the sheet and the film's middle by the potentials at their atoms. The insulator's edges are medians over 6 cells of the glass alone, which PET-MAD quenched and r²SCAN relaxed. They are from PBE0 with 1/ε∞ of exact exchange, in one snapshot of PET-MAD's zero-point and 300 K vibrations. The sheet is cut from the 2H crystal, as r²SCAN+rVV10 relaxes that. Its edges are the free sheet's in HSE06, each moved as spin–orbit coupling moves r²SCAN's. The code is our DFT code, but for the crystal, the spin–orbit shifts and the glass's ε∞, which are VASP's.", "check_against_measurements": {"summary": "This method failed its check, against 20 barriers for holes by photoemission on MoS₂ and WS₂ of one or more layers. A change of insulator was 1.31 eV off (root mean square), where 0.5 was allowed and predicting no change gives 1.28. The values were 1.0 eV off, and the worst, one each of TiO₂ and ZnO, 2.5 eV. Three changes of channel on silica were 0.95 eV off, against 0.57. Six conduction edges by internal photoemission were from 0.4 eV too low to 1.4 eV too high. These figures are from before hydrogen was tethered to the anions in the melt. The channel's gap, which the barrier for electrons subtracts, is unchecked, as are the density, the permittivity and the bonds.", "properties": {}}, "caveats": ["The barriers rest on the dipoles of the film's faces, which the potential and the assumed amount of hydrogen set, and the standard errors leave that out. The potential feels no long-range field, and nothing keeps a film unpolarised. So a stack's barriers are for the film's middle, between faces whose own can differ by 2 eV. An insulator that is grown on a sheet may meet it quite differently, and its screening of the sheet's gap isn't included.", "A stack has a gap if r²SCAN gives it over 0.3 eV at its one k-point. The others are averaged in, and the mean is unsound if they are the majority.", "By our own rule, a cell is partly crystallised if its cations' strongest Bragg peak is over half a perfect crystal's. Glassy ones have 0.15 to 0.4 of it, and some lie between.", "The hybrid's gaps of these glasses can miss those of real films by about 2 eV either way. Silica's is 9.9 eV against a measured 8.9 (Afanas'ev and Stesmans, 2000).", "The quick quench leaves defects in some films, such as molecules of water, or silicon with under four anions."], "against_photoemission": "This very pair wasn't compared. In the check's SiO₂ on multilayer MoTe₂, the insulator's conduction edge over the channel's valence edge is 0.28 eV below one group's measured value. This design may miss by another amount.", "this_stack": {"electron_barrier_ev": 1.679, "hole_barrier_ev": 4.707, "r2scan_gap_at_one_k_point_ev": 0.647}, "mean_of_all_stacks": {"electron_barrier_ev": 1.187, "hole_barrier_ev": 5.197, "percent_with_a_gap": 50.0}, "partly_crystallised": false, "strongest_bragg_peak_of_the_cations": 0.253, "closest_pair_across_without_hydrogen": {"atoms": "Te–O", "angstrom": 3.06}, "hydrogens_on_no_anion": 0, "oxygens_with_two_or_more_hydrogens": 1, "silicons_with_under_four_anions": 0, "quench_ps": 13.8, "structure_from_learned_potential": {"lattice_angstrom": [[12.271, 0.0, 0.0], [-6.135, 10.627, 0.0], [0.0, 0.0, 27.075]], "sites_fractional": [["Mo", 0.1427, 0.6742, 0.0726], ["Te", 0.8107, 0.3401, 0.0065], ["Te", 0.8101, 0.3391, 0.1395], ["Mo", 0.3102, 0.0055, 0.0737], ["Te", 0.9748, 0.6744, 0.0076], ["Te", 0.9764, 0.6721, 0.14], ["Mo", 0.1441, 0.1722, 0.0734], ["Te", 0.8106, 0.8384, 0.0074], ["Te", 0.8079, 0.8392, 0.1405], ["Mo", 0.3105, 0.5057, 0.0732], ["Te", 0.9776, 0.1718, 0.0066], ["Te", 0.9754, 0.1709, 0.1386], ["Mo", 0.4756, 0.8388, 0.0729], ["Te", 0.1432, 0.5051, 0.0075], ["Te", 0.143, 0.5076, 0.1379], ["Mo", 0.477, 0.3394, 0.073], ["Te", 0.1429, 0.0042, 0.008], ["Te", 0.1446, 0.0068, 0.1404], ["Mo", 0.6434, 0.6722, 0.0735], ["Te", 0.3092, 0.3384, 0.0067], ["Te", 0.3114, 0.3397, 0.1394], ["Mo", 0.8093, 0.005, 0.073], ["Te", 0.4765, 0.6714, 0.0069], ["Te", 0.4762, 0.6728, 0.1392], ["Mo", 0.6438, 0.1737, 0.0727], ["Te", 0.3095, 0.8395, 0.0063], ["Te", 0.3093, 0.8383, 0.1397], ["Mo", 0.81, 0.5059, 0.0734], ["Te", 0.4756, 0.1719, 0.0066], ["Te", 0.4777, 0.1734, 0.1393], ["Mo", 0.9762, 0.8398, 0.0748], ["Te", 0.6435, 0.5057, 0.0069], ["Te", 0.6432, 0.5052, 0.1397], ["Mo", 0.9759, 0.3385, 0.0729], ["Te", 0.6431, 0.0057, 0.0068], ["Te", 0.6425, 0.0065, 0.1388], ["O", 0.9488, 0.2806, 0.6373], ["O", 0.005, 0.9344, 0.6338], ["Si", 0.6071, 0.1215, 0.5739], ["O", 0.0514, 0.2275, 0.3089], ["O", 0.9853, 0.0408, 0.7186], ["O", 0.5137, 0.855, 0.7432], ["Ti", 0.712, 0.814, 0.2833], ["Si", 0.9516, 0.0934, 0.5133], ["Si", 0.1567, 0.1431, 0.4319], ["O", 0.3103, 0.1129, 0.3397], ["O", 0.1875, 0.6821, 0.8361], ["O", 0.8671, 0.8654, 0.4436], ["O", 0.2884, 0.8585, 0.7245], ["Si", 0.513, 0.3564, 0.6483], ["O", 0.6665, 0.7816, 0.5137], ["O", 0.1223, 0.8924, 0.5569], ["O", 0.867, 0.9762, 0.2796], ["O", 0.1549, 0.1248, 0.9036], ["O", 0.1118, 0.9961, 0.4131], ["Si", 0.6128, 0.2156, 0.3146], ["O", 0.098, 0.6326, 0.9173], ["O", 0.4733, 0.6027, 0.3638], ["O", 0.2785, 0.4857, 0.3059], ["O", 0.5607, 0.063, 0.3263], ["Si", 0.0031, 0.3349, 0.8147], ["O", 0.8614, 0.638, 0.594], ["O", 0.514, 0.2312, 0.665], ["O", 0.4236, 0.4376, 0.4505], ["Si", 0.4771, 0.4973, 0.7412], ["Si", 0.5174, 0.7109, 0.5314], ["Ti", 0.0388, 0.4948, 0.6453], ["O", 0.7159, 0.2157, 0.2747], ["O", 0.1165, 0.6582, 0.6675], ["Si", 0.2785, 0.7529, 0.3572], ["Si", 0.7529, 0.7513, 0.476], ["O", 0.3089, 0.1817, 0.4395], ["O", 0.1203, 0.4057, 0.777], ["O", 0.0395, 0.4336, 0.3044], ["O", 0.232, 0.6372, 0.7454], ["O", 0.4935, 0.7851, 0.5757], ["O", 0.6945, 0.1146, 0.5307], ["O", 0.2627, 0.7785, 0.5752], ["Si", 0.688, 0.0791, 0.2994], ["O", 0.5953, 0.2428, 0.5577], ["O", 0.1461, 0.3676, 0.2315], ["Si", 0.6966, 0.0567, 0.4782], ["Si", 0.0471, 0.3145, 0.5911], ["O", 0.7941, 0.8226, 0.6899], ["O", 0.2052, 0.2721, 0.3986], ["O", 0.6392, 0.9449, 0.2683], ["O", 0.874, 0.467, 0.6483], ["O", 0.7817, 0.6052, 0.6873], ["O", 0.8214, 0.6848, 0.5028], ["O", 0.1066, 0.6386, 0.2503], ["O", 0.7776, 0.1046, 0.7218], ["Si", 0.7931, 0.5364, 0.6389], ["O", 0.35, 0.5072, 0.7369], ["O", 0.8709, 0.3267, 0.8006], ["O", 0.3073, 0.3237, 0.528], ["O", 0.8077, 0.1092, 0.3324], ["O", 0.4103, 0.6956, 0.4918], ["Si", 0.619, 0.2082, 0.4204], ["Ti", 0.67, 0.983, 0.7708], ["O", 0.1325, 0.6533, 0.3474], ["O", 0.4563, 0.1999, 0.7583], ["Si", 0.0685, 0.9786, 0.5799], ["Si", 0.266, 0.2666, 0.5837], ["O", 0.4884, 0.4223, 0.6946], ["O", 0.3665, 0.7312, 0.3172], ["O", 0.9397, 0.7993, 0.3605], ["O", 0.9579, 0.6876, 0.8413], ["Si", 0.0438, 0.5684, 0.3024], ["Si", 0.1703, 0.7161, 0.7225], ["Ti", 0.4773, 0.2814, 0.815], ["O", 0.4703, 0.4206, 0.7914], ["Ti", 0.9599, 0.0508, 0.7861], ["O", 0.4362, 0.347, 0.3624], ["O", 0.3303, 0.7353, 0.409], ["O", 0.8481, 0.0202, 0.6378], ["Si", 0.8803, 0.6159, 0.5366], ["O", 0.6612, 0.2835, 0.3675], ["Ti", 0.837, 0.6614, 0.322], ["Si", 0.1858, 0.0527, 0.8579], ["O", 0.5599, 0.9338, 0.4668], ["O", 0.3308, 0.1505, 0.8434], ["O", 0.7998, 0.9471, 0.7948], ["Si", 0.4332, 0.8973, 0.71], ["Si", 0.3552, 0.3253, 0.412], ["O", 0.3969, 0.3199, 0.6118], ["O", 0.6864, 0.5778, 0.3531], ["Ti", 0.3088, 0.0289, 0.3939], ["Si", 0.9276, 0.0894, 0.3204], ["O", 0.699, 0.7954, 0.3495], ["O", 0.0533, 0.7093, 0.7531], ["O", 0.6394, 0.0569, 0.8139], ["Si", 0.6485, 0.3576, 0.5185], ["O", 0.0777, 0.0202, 0.817], ["O", 0.1765, 0.9219, 0.8786], ["O", 0.0796, 0.4598, 0.5833], ["O", 0.4682, 0.0974, 0.4151], ["O", 0.2872, 0.5789, 0.8943], ["Si", 0.7529, 0.6965, 0.7212], ["O", 0.9563, 0.0318, 0.3697], ["Si", 0.9573, 0.9129, 0.3958], ["O", 0.5303, 0.688, 0.2749], ["O", 0.9803, 0.2154, 0.5457], ["Si", 0.5467, 0.1901, 0.7171], ["Ti", 0.3909, 0.8165, 0.4659], ["O", 0.137, 0.455, 0.684], ["O", 0.6446, 0.3241, 0.8238], ["Ti", 0.8058, 0.1343, 0.6589], ["O", 0.7955, 0.4649, 0.5252], ["Si", 0.1319, 0.3772, 0.291], ["O", 0.0545, 0.4255, 0.8648], ["O", 0.4755, 0.5649, 0.5406], ["O", 0.1729, 0.3107, 0.6061], ["O", 0.822, 0.0436, 0.4819], ["Si", 0.7595, 0.3554, 0.7851], ["O", 0.5603, 0.4193, 0.5209], ["O", 0.0305, 0.6696, 0.5258], ["O", 0.3129, 0.2705, 0.274], ["O", 0.4618, 0.3691, 0.8888], ["O", 0.1925, 0.1162, 0.5815], ["Ti", 0.108, 0.7512, 0.8697], ["Si", 0.4094, 0.8484, 0.5951], ["O", 0.0644, 0.1401, 0.4725], ["O", 0.6922, 0.2845, 0.7335], ["O", 0.8463, 0.7267, 0.7681], ["Si", 0.3958, 0.2514, 0.3152], ["Si", 0.214, 0.4999, 0.7353], ["O", 0.5194, 0.257, 0.2903], ["O", 0.6473, 0.4456, 0.6217], ["Si", 0.4103, 0.6237, 0.3135], ["Si", 0.6206, 0.6547, 0.3766], ["Si", 0.1552, 0.5707, 0.8773], ["O", 0.6757, 0.1339, 0.6255], ["O", 0.6303, 0.3045, 0.4622], ["O", 0.9631, 0.9858, 0.544], ["O", 0.4718, 0.9913, 0.5728], ["O", 0.2596, 0.845, 0.4871], ["O", 0.6074, 0.6333, 0.7393], ["Si", 0.4426, 0.4381, 0.5111], ["Si", 0.9218, 0.6551, 0.7829], ["O", 0.4193, 0.8459, 0.6535], ["O", 0.5156, 0.0491, 0.7103], ["Si", 0.1681, 0.7962, 0.537], ["O", 0.9097, 0.5649, 0.309], ["O", 0.6486, 0.6644, 0.4346], ["O", 0.8341, 0.5062, 0.7755], ["O", 0.2845, 0.8888, 0.363], ["O", 0.7878, 0.7217, 0.2698], ["O", 0.9856, 0.1959, 0.8201], ["Si", 0.9109, 0.9551, 0.671], ["O", 0.7092, 0.1514, 0.4332], ["H", 0.5478, 0.8947, 0.2682], ["H", 0.0825, 0.2889, 0.2174], ["H", 0.3499, 0.3264, 0.2463], ["H", 0.1143, 0.5882, 0.2246], ["H", 0.0947, 0.1486, 0.8931], ["H", 0.3592, 0.6561, 0.8834], ["H", 0.4562, 0.4399, 0.8764], ["H", 0.3762, 0.3058, 0.8972]]}, "structure_after_r2scan": {"lattice_angstrom": [[12.271, 0.0, 0.0], [-6.135, 10.627, 0.0], [0.0, 0.0, 27.075]], "sites_fractional": [["Mo", 0.1164, 0.6774, 0.0758], ["Te", 0.7845, 0.34, 0.0088], ["Te", 0.7828, 0.3389, 0.1435], ["Mo", 0.2861, 0.0055, 0.0763], ["Te", 0.9492, 0.6756, 0.01], ["Te", 0.9497, 0.6714, 0.1441], ["Mo", 0.1179, 0.1736, 0.0769], ["Te", 0.7827, 0.8381, 0.0108], ["Te", 0.7796, 0.8378, 0.1454], ["Mo", 0.287, 0.505, 0.0769], ["Te", 0.9495, 0.1703, 0.0102], ["Te", 0.9491, 0.1708, 0.1429], ["Mo", 0.4466, 0.8361, 0.0762], ["Te", 0.1165, 0.5042, 0.0123], ["Te", 0.1163, 0.5081, 0.1399], ["Mo", 0.4503, 0.3365, 0.0753], ["Te", 0.1141, 0.0026, 0.012], ["Te", 0.1185, 0.006, 0.1431], ["Mo", 0.6162, 0.674, 0.0776], ["Te", 0.2835, 0.3385, 0.0094], ["Te", 0.2886, 0.3386, 0.1423], ["Mo", 0.7836, 0.0036, 0.0774], ["Te", 0.4507, 0.6715, 0.0102], ["Te", 0.4484, 0.6722, 0.1439], ["Mo", 0.6173, 0.1755, 0.0757], ["Te", 0.2834, 0.8393, 0.0087], ["Te", 0.2833, 0.8394, 0.1432], ["Mo", 0.7865, 0.506, 0.0764], ["Te", 0.4499, 0.1712, 0.0083], ["Te", 0.4512, 0.1726, 0.1427], ["Mo", 0.9457, 0.8366, 0.0786], ["Te", 0.6186, 0.5075, 0.0106], ["Te", 0.617, 0.5039, 0.1422], ["Mo", 0.9458, 0.3352, 0.0767], ["Te", 0.6169, 0.0049, 0.0107], ["Te", 0.6141, 0.0062, 0.1414], ["O", 0.9551, 0.2814, 0.6361], ["O", 0.0141, 0.9358, 0.6337], ["Si", 0.6145, 0.1227, 0.5726], ["O", 0.0582, 0.2265, 0.3093], ["O", 0.9937, 0.0413, 0.7183], ["O", 0.5202, 0.8591, 0.7407], ["Ti", 0.7211, 0.8127, 0.2807], ["Si", 0.9607, 0.0948, 0.5128], ["Si", 0.1652, 0.1426, 0.4313], ["O", 0.319, 0.113, 0.3393], ["O", 0.1885, 0.6772, 0.8378], ["O", 0.8752, 0.867, 0.4435], ["O", 0.293, 0.8605, 0.7233], ["Si", 0.5213, 0.3603, 0.6463], ["O", 0.6725, 0.7838, 0.5123], ["O", 0.1288, 0.8935, 0.5562], ["O", 0.8763, 0.9734, 0.2801], ["O", 0.1861, 0.1387, 0.902], ["O", 0.1199, 0.9953, 0.4127], ["Si", 0.6188, 0.2133, 0.3135], ["O", 0.0914, 0.6268, 0.9176], ["O", 0.4799, 0.603, 0.3627], ["O", 0.2838, 0.4855, 0.3053], ["O", 0.5674, 0.0606, 0.3254], ["Si", 0.0068, 0.3362, 0.8134], ["O", 0.8712, 0.6406, 0.5926], ["O", 0.525, 0.2356, 0.6614], ["O", 0.4294, 0.4387, 0.4492], ["Si", 0.4835, 0.4981, 0.7399], ["Si", 0.5234, 0.7122, 0.5299], ["Ti", 0.0452, 0.4975, 0.6447], ["O", 0.7237, 0.215, 0.2746], ["O", 0.1244, 0.6609, 0.6662], ["Si", 0.2862, 0.7531, 0.3565], ["Si", 0.7589, 0.7526, 0.4748], ["O", 0.3176, 0.1827, 0.4391], ["O", 0.1276, 0.4111, 0.7774], ["O", 0.0431, 0.4306, 0.3075], ["O", 0.2413, 0.6408, 0.7443], ["O", 0.4993, 0.7865, 0.5742], ["O", 0.704, 0.1197, 0.5294], ["O", 0.2694, 0.7792, 0.5725], ["Si", 0.6952, 0.0776, 0.2984], ["O", 0.6033, 0.2449, 0.5576], ["O", 0.144, 0.3689, 0.2318], ["Si", 0.7058, 0.0585, 0.4776], ["Si", 0.0547, 0.3165, 0.5906], ["O", 0.7998, 0.8249, 0.6885], ["O", 0.2122, 0.2706, 0.3976], ["O", 0.6513, 0.9469, 0.2661], ["O", 0.8794, 0.4681, 0.6472], ["O", 0.7896, 0.6088, 0.6857], ["O", 0.8258, 0.6848, 0.502], ["O", 0.1168, 0.6409, 0.2549], ["O", 0.7849, 0.1043, 0.7206], ["Si", 0.8005, 0.5395, 0.6374], ["O", 0.3556, 0.5073, 0.7348], ["O", 0.8763, 0.3301, 0.7977], ["O", 0.3123, 0.3265, 0.527], ["O", 0.8138, 0.1058, 0.3317], ["O", 0.4147, 0.6952, 0.4905], ["Si", 0.6241, 0.2051, 0.4194], ["Ti", 0.6769, 0.9829, 0.7695], ["O", 0.1397, 0.6495, 0.351], ["O", 0.4616, 0.2081, 0.7539], ["Si", 0.0754, 0.9799, 0.5795], ["Si", 0.2726, 0.2687, 0.5827], ["O", 0.4957, 0.4246, 0.6928], ["O", 0.3717, 0.7296, 0.3163], ["O", 0.9464, 0.7984, 0.3607], ["O", 0.9607, 0.6867, 0.8404], ["Si", 0.0501, 0.5666, 0.3055], ["Si", 0.1765, 0.7172, 0.7217], ["Ti", 0.4796, 0.2803, 0.8131], ["O", 0.4766, 0.4224, 0.7901], ["Ti", 0.9654, 0.0502, 0.7858], ["O", 0.4441, 0.3464, 0.3618], ["O", 0.3458, 0.746, 0.4082], ["O", 0.8586, 0.0234, 0.6366], ["Si", 0.8865, 0.6169, 0.535], ["O", 0.6646, 0.2804, 0.3668], ["Ti", 0.843, 0.6599, 0.3222], ["Si", 0.1947, 0.051, 0.8569], ["O", 0.5692, 0.9338, 0.4683], ["O", 0.3368, 0.1382, 0.8373], ["O", 0.8046, 0.9454, 0.7937], ["Si", 0.438, 0.9009, 0.7085], ["Si", 0.3625, 0.3252, 0.411], ["O", 0.4046, 0.3222, 0.6098], ["O", 0.6918, 0.5759, 0.3531], ["Ti", 0.3144, 0.0259, 0.3926], ["Si", 0.9351, 0.0881, 0.32], ["O", 0.7079, 0.7952, 0.3475], ["O", 0.0577, 0.7053, 0.7524], ["O", 0.6486, 0.061, 0.8115], ["Si", 0.6545, 0.3575, 0.5173], ["O", 0.079, 0.0186, 0.8194], ["O", 0.1794, 0.9187, 0.8787], ["O", 0.087, 0.4617, 0.5828], ["O", 0.4736, 0.0931, 0.4148], ["O", 0.278, 0.5653, 0.8984], ["Si", 0.7597, 0.6988, 0.7199], ["O", 0.9647, 0.0323, 0.3699], ["Si", 0.9647, 0.9126, 0.3955], ["O", 0.5387, 0.6878, 0.2743], ["O", 0.9902, 0.2178, 0.5449], ["Si", 0.5525, 0.1943, 0.7147], ["Ti", 0.3994, 0.8208, 0.4662], ["O", 0.1402, 0.4556, 0.6842], ["O", 0.6461, 0.3202, 0.8219], ["Ti", 0.8127, 0.1347, 0.6578], ["O", 0.8014, 0.4661, 0.5236], ["Si", 0.1361, 0.3768, 0.2914], ["O", 0.0524, 0.4203, 0.8647], ["O", 0.4838, 0.5668, 0.5391], ["O", 0.1802, 0.3124, 0.6063], ["O", 0.8313, 0.046, 0.4814], ["Si", 0.7625, 0.356, 0.7835], ["O", 0.5646, 0.4173, 0.5189], ["O", 0.0367, 0.6715, 0.5233], ["O", 0.321, 0.276, 0.275], ["O", 0.4512, 0.354, 0.8862], ["O", 0.1989, 0.1182, 0.5799], ["Ti", 0.1089, 0.7476, 0.8708], ["Si", 0.4154, 0.8501, 0.5934], ["O", 0.0737, 0.1393, 0.4724], ["O", 0.6981, 0.286, 0.7313], ["O", 0.8547, 0.7306, 0.7663], ["Si", 0.4036, 0.2517, 0.3142], ["Si", 0.2205, 0.502, 0.7351], ["O", 0.5258, 0.2552, 0.2892], ["O", 0.6548, 0.4516, 0.6194], ["Si", 0.4166, 0.6231, 0.3119], ["Si", 0.6276, 0.6558, 0.3749], ["Si", 0.1515, 0.5646, 0.8794], ["O", 0.6803, 0.13, 0.6243], ["O", 0.6369, 0.301, 0.4618], ["O", 0.9691, 0.9857, 0.5438], ["O", 0.4787, 0.9924, 0.5702], ["O", 0.2645, 0.8485, 0.485], ["O", 0.614, 0.6347, 0.7378], ["Si", 0.4484, 0.439, 0.5096], ["Si", 0.9261, 0.655, 0.7821], ["O", 0.4233, 0.8488, 0.6517], ["O", 0.5187, 0.0521, 0.7085], ["Si", 0.1741, 0.7982, 0.535], ["O", 0.9154, 0.5626, 0.3119], ["O", 0.6554, 0.6671, 0.4332], ["O", 0.8331, 0.5071, 0.7742], ["O", 0.2892, 0.8884, 0.3599], ["O", 0.7961, 0.7186, 0.2693], ["O", 0.9875, 0.1963, 0.816], ["Si", 0.9192, 0.9569, 0.6707], ["O", 0.7155, 0.1489, 0.4316], ["H", 0.5617, 0.8992, 0.2591], ["H", 0.0748, 0.2939, 0.2174], ["H", 0.3453, 0.3075, 0.2419], ["H", 0.1157, 0.5933, 0.2262], ["H", 0.1104, 0.1438, 0.9018], ["H", 0.3532, 0.6464, 0.8985], ["H", 0.4505, 0.4308, 0.8792], ["H", 0.3658, 0.2935, 0.8967]]}, "definitions": "The barrier for holes is the channel's valence edge less the insulator's, and that for electrons is the insulator's conduction edge less the channel's. By our own rule, the glass's valence edge passes over one filled level for every 20 anions, which in oxides usually puts it 0.2 to 0.7 eV under the highest, and with nitrogen can put it further. Its conduction edge passes over up to as many empty levels that are spread over fewer than ten atoms.", "run_times": ["r²SCAN and HSE06 on the channel in our DFT code, 2 runs (3 to 12 atoms): 17 to 235 s each on 16 vCPUs (AMD EPYC, Intel Xeon).", "melt, quench and vibrations of the glass with PET-MAD, 6 runs (120 atoms): 1,881 to 2,859 s each on 4 vCPUs (AMD EPYC).", "r²SCAN relaxation of the glass in our DFT code, 6 runs (120 atoms): 203 to 392 s each on 16 vCPUs (AMD EPYC).", "levels of the glass in our DFT code, once with HSE06 and twice with dielectric-dependent PBE0, 6 runs (120 atoms): 291 to 526 s each on 16 vCPUs (AMD EPYC, Intel Xeon).", "melt and quench of the film with PET-MAD, 16 runs (162 atoms): 2,437 to 8,293 s each on 4 vCPUs (AMD EPYC).", "relaxation of the sheet on the film with PET-MAD and D3, 16 runs (198 atoms): 532 to 1,060 s each on 4 vCPUs (AMD EPYC).", "r²SCAN+rVV10 relaxation of the stack in our DFT code, 16 runs (198 atoms): 106 to 205 s each on 16 vCPUs (AMD EPYC, Intel Xeon)."]}